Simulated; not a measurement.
{"formula": "La10Si8O3", "space_group": "P6/mmm", "property": "orbital make-up of the electronic states", "method": {"name": "r²SCAN, with Löwdin's projections of the states", "program": "our DFT code", "known_error": "In our tests on 61 crystals, our DFT code and VASP agreed within 0.05 eV on a centre and 1 point on a share nine times in ten, but another choice of orbitals often changes a share by 10 to 60% of itself, and typically moves a centre by 0.1 eV, or by 0.3 for an early metal's d and 0.7 for a metal's p."}, "notes": ["Our DFT code projects the states on free atoms' orbitals, made orthogonal by Löwdin's method, and our own script averages over energy, so counts and shares are approximate.", "A shell's centre is the mean energy of the middle 80% of its filled states, over all its element's atoms, and its marks are the means around their 10% and 90% points. Its count includes its share of the bonds, so a formally empty shell has one too.", "What a shell has below the lowest energy that is counted, as in the 2s bands of N, O and F, is left out, so its count can be short.", "Energies are from the Fermi level, and states are counted down to −12 eV. A shell may have gaps between its marks, so its centre is a mean and needn't be a level. Weight in a distant band can pull a mark far out, and the centre too.", "Densities of states are of both spins, and are converged to about 5%, except beside narrow peaks and in dips. Those at the Fermi level are averaged over about 0.1 eV, so beside a steep edge they take in its tail.", "The rest of the states lies in shells that aren't named, such as most elements' outer s, or in no orbital, as between the atoms. Most metals' empty p shells aren't projected on, so their neighbours' counts and shares take in part of that weight.", "The d shell of La is wide enough to take in part of the neighbours' states, so its weight in the filled states and at the Fermi level can be too high.", "The f shell of La is empty in the free atom, so its count is mixed in from other states, and its weight in the filled states and at the Fermi level depends much on the projection."], "structure": {"cell": {"a": 10.981, "c": 4.679}, "sites": [["La", "1a", 0, 0, 0], ["La", "3g", 0.5, 0, 0.5], ["La", "6l", 0.2097, 0.4194, 0], ["Si", "2d", "1/3", "2/3", 0.5], ["Si", "6k", 0.2173, 0, 0.5], ["O", "3f", 0.5, 0, 0]], "relaxed_in": "r²SCAN", "starting_structure": "a measured one from the Crystallography Open Database"}, "values": {"filled_shells": {"La 5d": {"electrons_per_atom": 1.9, "centre_eV": -2.63, "lower_mark_eV": -6.6, "upper_mark_eV": -0.4}, "La 4f": {"electrons_per_atom": 0.2, "centre_eV": -2.27, "lower_mark_eV": -5.4, "upper_mark_eV": -0.3}, "Si 3p": {"electrons_per_atom": 2.9, "centre_eV": -2.52, "lower_mark_eV": -5.8, "upper_mark_eV": -1.1}, "O 2p": {"electrons_per_atom": 4.7, "centre_eV": -4.99, "lower_mark_eV": -5.6, "upper_mark_eV": -3.7}}, "states_at_the_fermi_level_per_eV_per_atom": 0.5, "mean_states_per_eV_per_atom_in_ranges_from_the_fermi_level": {"−1.5 to 0 eV": 0.36, "−0.3 to 0 eV": 0.43, "0 to 0.3 eV": 0.63, "0 to 1.5 eV": 0.81}, "shares_at_the_fermi_level_percent": {"La 5d": 69, "Si 3p": 15, "La 4f": 8, "O 2p": 1, "the rest": 7}, "states_at_the_fermi_level_per_eV_per_atom_of_its_element": {"La 5d": 0.72, "La 4f": 0.087, "Si 3p": 0.2, "O 2p": 0.026}}, "ground_state": {"method": "r²SCAN", "program": "our DFT code", "energy_above_hull_meV_per_atom": 8, "magnetic_order": "none"}, "notes_on_the_results": {"notes": ["Within 1.5 eV of the Fermi level the density of states, per eV and atom and averaged over about 0.1 eV, is highest (1.76) at the upper end of that range. Within 1.5 eV of the Fermi level it is lowest (0.090) at −0.65 eV."]}, "run_times": {"this_property": ["Our DFT code, r²SCAN single point with density of states (21 atoms, 128 k-points, 686-point k-mesh for the density of states): 46 s on 16 vCPUs (AMD EPYC)."]}}